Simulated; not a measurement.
{"formula": "MgGeO3", "space_group": "P2_1/m", "property": "orbital make-up of the electronic states", "method": {"name": "r²SCAN+rVV10, with Löwdin's projections of the states", "program": "our DFT code", "known_error": "In our tests on 61 crystals, our DFT code and VASP agreed within 0.05 eV on a centre and 1 point on a share nine times in ten, but another choice of orbitals often changes a share by 10 to 60% of itself, and typically moves a centre by 0.1 eV, or by 0.3 for an early metal's d and 0.7 for a metal's p."}, "notes": ["Our DFT code projects the states on free atoms' orbitals, made orthogonal by Löwdin's method, and our own script averages over energy, so counts and shares are approximate.", "A shell's centre is the mean energy of the middle 80% of its filled states, over all its element's atoms, and its marks are the means around their 10% and 90% points. Its count includes its share of the bonds, so a formally empty shell has one too.", "What a shell has below the lowest energy that is counted, as in the 2s bands of N, O and F, is left out, so its count can be short.", "Energies are from the valence-band top, and states are counted down to −12 eV, or −17 for Ge 4s. A shell may have gaps between its marks, so its centre is a mean and needn't be a level. Weight in a distant band can pull a mark far out, and the centre too.", "The shares of the highest filled and the lowest empty state are means over any states that are degenerate with them. Those within 0.3 eV can differ, since a flatter band nearby can outweigh that state.", "The remaining notes are on the crystal's structure and ground state.", "The gap in r²SCAN+rVV10 is typically 20 to 30% too narrow, by our tests."], "caution": "Some of these results are doubtful; see the notes after them.", "values": {"filled_shells": {"Ge 4s": {"electrons_per_atom": 0.5, "centre_eV": -6.88, "lower_mark_eV": -7.8, "upper_mark_eV": -5.4}, "Ge 4p": {"electrons_per_atom": 1.0, "centre_eV": -3.77, "lower_mark_eV": -5.2, "upper_mark_eV": -2.1}, "O 2p": {"electrons_per_atom": 5.2, "centre_eV": -2.04, "lower_mark_eV": -5.1, "upper_mark_eV": -0.3}}, "shares_within_0.3_eV_of_the_valence_band_top_percent": {"O 2p": 98, "Ge 4p": 1, "the rest": 2}, "shares_within_0.3_eV_of_the_conduction_band_bottom_percent": {"Ge 4s": 31, "O 2p": 12, "Ge 4p": 6, "the rest": 51}, "shares_of_the_highest_filled_state_percent": {"O 2p": 98, "the rest": 2}, "shares_of_the_lowest_empty_state_percent": {"Ge 4s": 31, "O 2p": 9, "Ge 4p": 5, "the rest": 55}}, "structure": {"cell": {"a": 5.544, "b": 2.977, "c": 7.28, "beta": 99.1}, "sites": [["Mg", "2e", 0.1882, 0.25, 0.1385], ["Ge", "2e", 0.2827, 0.25, 0.6997], ["O", "2e", 0.0713, 0.25, 0.8556], ["O", "2e", 0.5788, 0.25, 0.8145], ["O", "2e", 0.7678, 0.25, 0.4361]], "relaxed_in": "r²SCAN+rVV10", "starting_structure": "a calculated one from the Alexandria database"}, "ground_state": {"method": "r²SCAN+rVV10", "program": "our DFT code", "energy_above_hull_meV_per_atom": 68, "magnetic_order": "none"}, "notes_on_the_results": {"notes": ["The rest of the states lies in shells that aren't named, such as most elements' outer s, or in no orbital, as between the atoms. At the conduction-band bottom it is so large that the named shells are a poor description. Most metals' empty p shells aren't projected on, so their neighbours' counts and shares take in part of that weight.", "The remaining notes are on the crystal's structure and ground state.", "Another structure of this formula, a measured one (COD 9003753) in space group R-3, lies 68 meV per atom below the crystal."]}, "run_times": {"this_property": ["Our DFT code, r²SCAN+rVV10 single point with density of states (10 atoms, 180 k-points, 1,520-point k-mesh for the density of states): 18 s on 16 vCPUs (AMD EPYC)."]}}